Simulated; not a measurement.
{"formula": "Hg3CdS4", "space_group": "Pmn2_1", "property": "Raman spectrum", "method": {"name": "harmonic modes at Γ, from force constants by displacements in r²SCAN+rVV10, and Born charges and Raman tensors by perturbation theory in r²SCAN, with Placzek's formula for a powder's areas at 532 nm and 300 K, off resonance", "program": "The DFT code, with our own scripts for the modes, their symmetries and their areas", "known_error": "In our tests on 40 insulators, half of 110 measured Raman lines were met within 1.4%, and nine in ten within 7%."}, "notes": ["Strongest means of largest area. Widths aren't calculated, and a narrow line may stand taller.", "Only a few kinds of bond are examined in naming a mode's motion, so it may also stretch others.", "Polar modes are given at their transverse frequencies, with only the Raman area that is scattered within about 15 cm⁻¹ of those. Their longitudinal and oblique waves scatter at other frequencies, and are left out of the lines, the total and the shares.", "Stability away from Γ wasn't calculated.", "The values leave out spin–orbit coupling."], "caution": "Some of these results are doubtful; see the notes after them.", "values": {"lines_allowed_by_symmetry": 45, "strongest_line_cm-1": null, "strongest_line_percent_of_area": null, "strongest_line_efficiency_1e-9_per_cm_per_sr": null, "total_efficiency_1e-9_per_cm_per_sr": null, "lines": [{"frequency_cm-1": 19, "symmetry": "A2", "area_percent_of_strongest": null, "kinetic_energy_and_motion": "Hg 91%"}, {"frequency_cm-1": 21, "symmetry": "A1", "area_percent_of_strongest": null, "kinetic_energy_and_motion": "Hg 88%"}, {"frequency_cm-1": 21, "symmetry": "B1", "area_percent_of_strongest": null, "kinetic_energy_and_motion": "Hg 86%"}, {"frequency_cm-1": 22, "symmetry": "A2", "area_percent_of_strongest": null, "kinetic_energy_and_motion": "Hg 84%"}, {"frequency_cm-1": 29, "symmetry": "B1", "area_percent_of_strongest": null, "kinetic_energy_and_motion": "Hg 95%"}, {"frequency_cm-1": 30, "symmetry": "A2", "area_percent_of_strongest": null, "kinetic_energy_and_motion": "Hg 94%"}, {"frequency_cm-1": 31, "symmetry": "B2", "area_percent_of_strongest": null, "kinetic_energy_and_motion": "Hg 94%"}, {"frequency_cm-1": 32, "symmetry": "A1", "area_percent_of_strongest": null, "kinetic_energy_and_motion": "Hg 94%"}, {"frequency_cm-1": 35, "symmetry": "A2", "area_percent_of_strongest": null, "kinetic_energy_and_motion": "Hg 65%, Cd 27%"}, {"frequency_cm-1": 39, "symmetry": "B2", "area_percent_of_strongest": null, "kinetic_energy_and_motion": "Hg 69%, Cd 25%"}, {"frequency_cm-1": 42, "symmetry": "B1", "area_percent_of_strongest": null, "kinetic_energy_and_motion": "Hg 67%, Cd 25%"}, {"frequency_cm-1": 42, "symmetry": "A1", "area_percent_of_strongest": null, "kinetic_energy_and_motion": "Hg 51%, Cd 40%"}, {"frequency_cm-1": 45, "symmetry": "B2", "area_percent_of_strongest": null, "kinetic_energy_and_motion": "Hg 52%, Cd 39%"}, {"frequency_cm-1": 46, "symmetry": "A1", "area_percent_of_strongest": null, "kinetic_energy_and_motion": "Hg 56%, Cd 36%"}, {"frequency_cm-1": 84, "symmetry": "B2", "area_percent_of_strongest": null, "kinetic_energy_and_motion": "Hg 96%"}, {"frequency_cm-1": 98, "symmetry": "A2", "area_percent_of_strongest": null, "kinetic_energy_and_motion": "Cd 50%, Hg 43%"}, {"frequency_cm-1": 99, "symmetry": "B2", "area_percent_of_strongest": null, "kinetic_energy_and_motion": "Hg 49%, Cd 44%"}, {"frequency_cm-1": 102, "symmetry": "A1", "area_percent_of_strongest": null, "kinetic_energy_and_motion": "Hg 61%, Cd 36%"}, {"frequency_cm-1": 104, "symmetry": "B1", "area_percent_of_strongest": null, "kinetic_energy_and_motion": "Hg 59%, Cd 37%"}, {"frequency_cm-1": 104, "symmetry": "B2", "area_percent_of_strongest": null, "kinetic_energy_and_motion": "Cd 48%, Hg 47%"}, {"frequency_cm-1": 108, "symmetry": "A1", "area_percent_of_strongest": null, "kinetic_energy_and_motion": "Hg 57%, Cd 40%"}, {"frequency_cm-1": 186, "symmetry": "A1", "area_percent_of_strongest": null, "kinetic_energy_and_motion": "S 82%; stretches Hg–S"}, {"frequency_cm-1": 192, "symmetry": "B1", "area_percent_of_strongest": null, "kinetic_energy_and_motion": "S 83%; stretches Hg–S"}, {"frequency_cm-1": 193, "symmetry": "B2", "area_percent_of_strongest": null, "kinetic_energy_and_motion": "S 83%; stretches Hg–S"}, {"frequency_cm-1": 216, "symmetry": "A2", "area_percent_of_strongest": null, "kinetic_energy_and_motion": "S 92%; stretches Hg–S"}, {"frequency_cm-1": 220, "symmetry": "A1", "area_percent_of_strongest": null, "kinetic_energy_and_motion": "S 91%; stretches Hg–S"}, {"frequency_cm-1": 230, "symmetry": "A2", "area_percent_of_strongest": null, "kinetic_energy_and_motion": "S 93%; stretches Hg–S"}, {"frequency_cm-1": 234, "symmetry": "B2", "area_percent_of_strongest": null, "kinetic_energy_and_motion": "S 93%; stretches Hg–S"}, {"frequency_cm-1": 239, "symmetry": "A2", "area_percent_of_strongest": null, "kinetic_energy_and_motion": "S 89%; stretches Hg–S"}, {"frequency_cm-1": 246, "symmetry": "B1", "area_percent_of_strongest": null, "kinetic_energy_and_motion": "S 94%; stretches Hg–S"}, {"frequency_cm-1": 249, "symmetry": "B2", "area_percent_of_strongest": null, "kinetic_energy_and_motion": "S 91%; stretches Cd–S and Hg–S"}, {"frequency_cm-1": 256, "symmetry": "A1", "area_percent_of_strongest": null, "kinetic_energy_and_motion": "S 91%; stretches Hg–S and Cd–S"}, {"frequency_cm-1": 262, "symmetry": "B1", "area_percent_of_strongest": null, "kinetic_energy_and_motion": "S 94%; stretches Hg–S"}, {"frequency_cm-1": 265, "symmetry": "B2", "area_percent_of_strongest": null, "kinetic_energy_and_motion": "S 95%; stretches Hg–S"}, {"frequency_cm-1": 267, "symmetry": "A1", "area_percent_of_strongest": null, "kinetic_energy_and_motion": "S 98%; stretches Hg–S"}, {"frequency_cm-1": 269, "symmetry": "B1", "area_percent_of_strongest": null, "kinetic_energy_and_motion": "S 97%; stretches Hg–S"}, {"frequency_cm-1": 270, "symmetry": "A2", "area_percent_of_strongest": null, "kinetic_energy_and_motion": "S 93%; stretches Hg–S"}, {"frequency_cm-1": 274, "symmetry": "A1", "area_percent_of_strongest": null, "kinetic_energy_and_motion": "S 97%; stretches Cd–S"}, {"frequency_cm-1": 278, "symmetry": "B1", "area_percent_of_strongest": null, "kinetic_energy_and_motion": "S 94%; stretches Hg–S"}, {"frequency_cm-1": 281, "symmetry": "B2", "area_percent_of_strongest": null, "kinetic_energy_and_motion": "S 96%; stretches Hg–S and Cd–S"}, {"frequency_cm-1": 281, "symmetry": "A1", "area_percent_of_strongest": null, "kinetic_energy_and_motion": "S 94%; stretches Hg–S and Cd–S"}, {"frequency_cm-1": 284, "symmetry": "A2", "area_percent_of_strongest": null, "kinetic_energy_and_motion": "S 96%; stretches Hg–S"}, {"frequency_cm-1": 293, "symmetry": "B2", "area_percent_of_strongest": null, "kinetic_energy_and_motion": "S 94%; stretches Hg–S and Cd–S"}, {"frequency_cm-1": 293, "symmetry": "B2", "area_percent_of_strongest": null, "kinetic_energy_and_motion": "S 97%; stretches Hg–S and Cd–S"}, {"frequency_cm-1": 294, "symmetry": "A1", "area_percent_of_strongest": null, "kinetic_energy_and_motion": "S 95%; stretches Hg–S and Cd–S"}], "optical_modes_by_where_symmetry_allows_them": {"Raman": "10A2", "Raman and infrared": "13A1 + 9B1 + 13B2"}, "mean_electronic_permittivity": null}, "structure": {"cell": {"a": 8.323, "b": 7.209, "c": 6.791}, "sites": [["Hg", "2a", 0, 0.1672, 0], ["Hg", "4b", 0.2497, 0.3333, 0.4999], ["Cd", "2a", 0, 0.8327, 0.4997], ["S", "2a", 0, 0.1641, 0.6231], ["S", "2a", 0, 0.8332, 0.1262], ["S", "4b", 0.2486, 0.6673, 0.6229]], "relaxed_in": "r²SCAN+rVV10", "starting_structure": "a calculated one from the Alexandria database"}, "ground_state": {"method": "r²SCAN+rVV10", "program": "dft", "energy_above_hull_meV_per_atom": 36, "magnetic_order": "none"}, "notes_on_the_results": {"notes": ["In r²SCAN+rVV10 the crystal has almost no gap, so any laser would be in resonance.", "In r²SCAN+rVV10 the least direct gap is only 0.27 eV, under our limit of 0.3 eV, below which the response to a field may not be converged.", "In r²SCAN+rVV10 the least direct gap is only 0.27 eV, under our limit of 0.7 eV, below which a response of third order depends strongly on the gap, and may not be converged. So the lines' areas, the permittivity and any longitudinal frequency are unsettled, and nothing that rests on them counts as a value.", "Its lines under 50 cm⁻¹ aren't counted among the strongest, in the shares or in the efficiencies. They lie close to the laser's own line, and their areas go nearly as the inverse square of an unsure frequency. As calculated, and in percent of the strongest line above 50 cm⁻¹, those areas are 48 at 19, 106 at 21, 6 at 21, 52 at 22, 2 at 29, 2 at 30, under 1 at 31, 3 at 32, under 1 at 35, 9 at 39, 10 at 42, 20 at 42, under 1 at 45 and 41 at 46 cm⁻¹.", "By the unsettled areas, the line of largest area above 50 cm⁻¹, at 186 cm⁻¹ and of symmetry A1, has an efficiency of 3111 × 10⁻⁹ per cm and steradian, and 49% of the area of all the transverse lines above 50 cm⁻¹. Together, they have 6310 × 10⁻⁹ per cm and steradian.", "In the vibration at 186 cm⁻¹, with the largest move of an atom taken as 0.1 Å, the first-order changes of length include −0.04 to +0.10 Å for Cd–S (2.53 to 2.54 Å long) and −0.04 to +0.11 Å for Hg–S (2.55 to 2.56 Å long).", "For the three strongest lines above 50 cm⁻¹ by the unsettled areas, the sites with at least 15% of the kinetic energy are: S3 (47%) and S1 (24%) in the A1 line at 186 cm⁻¹; Hg2 (40%), Cd (36%) and Hg1 (21%) in the A1 line at 102 cm⁻¹; S3 (28%), S1 (28%) and S2 (27%) in the B1 line at 192 cm⁻¹. An element's sites are numbered in the structure's order.", "With a least direct gap of only 0.27 eV in r²SCAN+rVV10, the Raman strengths are rough, and in our test a gap of 1.2 eV gave ZnO the wrong strongest line. They grow fast as a gap narrows, so any error in the gap shows in them, and a laser of 2.33 eV that is near the real gap, or above it, gives other strengths, by resonance.", "The lowest frequency is too near zero to tell whether the crystal would distort, since for such a vibration a real one under 20 cm⁻¹ can't be told from an imaginary one.", "The remaining notes are on the crystal's structure and ground state.", "In r²SCAN+rVV10, a gap as narrow as this crystal's is often half the real one, or less."]}, "run_times": {"this_property": ["r²SCAN+rVV10 finite-difference Γ-point phonons with their ground state, 2 runs (16 atoms): 5.2 min (96 k-points) and 11 min (360 k-points) on 16 vCPUs (AMD EPYC).", "r²SCAN DFPT permittivity and Born charges with their ground state (16 atoms, 96 k-points, further k-points of its own for the field's response): 3.8 min on 16 vCPUs (AMD EPYC).", "r²SCAN DFPT Raman tensors and χ⁽²⁾ with their ground state (16 atoms, 48 k-points, 392-point k-mesh for the density and further k-points of its own for the field's response): 1.7 h on 16 vCPUs (Intel Xeon).", "Together these used 32 vCPU-hours."]}}